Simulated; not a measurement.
{"formula": "In2(O2)F6", "space_group": "Fmmm", "property": "refractive index and optical absorption", "method": {"name": "r²SCAN+rVV10 by independent particles, moved to HSE06's gap, without excitons, local fields, phonons or spin–orbit coupling", "program": "dft", "known_error": "We have no test on magnets, and in our tests on 54 other crystals with direct gaps over 1.2 eV, it missed the refractive index measured below the gap by 3% on average."}, "notes": ["In a magnet one shift for all transitions is crude, and those within an ion's own shell, which colour many such crystals, are missing. Local fields would lower the index and the absorption most for light polarised perpendicular to its layers. In our tests on four layered semiconductors, that index less the one within the layers was 0.2 to 0.6 too high, so a large birefringence may be half the real one, and a small one many times too small or of the wrong sign.", "Local fields, which are strong in an O–O pair, would lower the index most along its bond, and can halve the birefringence.", "Spin–orbit coupling, which is left out, may change the gap and this spectrum.", "The onsets share the error of HSE06's gap. We have no test on such magnets, and in our tests on 44 magnetic insulators of 3d metals HSE06 missed the measured gap by 0.7 eV on average.", "The remaining notes are on the crystal's structure and ground state.", "Where the moments lie on non-metals, the gap in r²SCAN+rVV10 can be far narrower than a hybrid functional's.", "r²SCAN+rVV10 can choose the wrong magnetic order, or give one to a crystal that really has none."], "caution": "The crystal's structure or ground state is in some doubt; see the notes after the results.", "values": {"refractive_index_at_long_wavelengths": 1.41, "electronic_permittivity": 1.98, "refractive_index_at_589_nm": 1.42, "refractive_index_at_589_nm_by_polarisation": {"along a": 1.48, "along b": 1.39, "along c": 1.37}, "birefringence_at_long_wavelengths": 0.106, "birefringence_at_589_nm": 0.11, "abbe_number": 72, "onset_of_direct_absorption_at_1_per_μm_eV": 7.44, "onset_above_band_gap_eV": 3.21, "onset_of_direct_absorption_at_10_per_μm_eV": 7.59, "direct_absorption_at_589_nm_per_μm": 0, "efficiency_of_an_ideal_solar_cell_0.5_μm_thick_by_direct_absorption_percent": 0.0}, "structure": {"cell": {"a": 6.527, "b": 8.291, "c": 12.473}, "sites": [["In", "8f", 0.25, 0.25, 0.25], ["O", "8g", 0.0923, 0, 0], ["F", "8d", 0.25, 0, 0.25], ["F", "16m", 0, 0.2431, 0.3545]], "relaxed_in": "r²SCAN+rVV10", "starting_structure": "a calculated one from the Alexandria database"}, "ground_state": {"method": "r²SCAN+rVV10", "program": "dft", "energy_above_hull_meV_per_atom": 91, "magnetic_order": "ferromagnetic", "kind_of_order_is_decided_in_this_method": false}, "notes_on_the_results": {"notes": ["Every transition is moved up by 1.47 eV, which makes the least direct gap 4.28 eV, as in HSE06. The band gap in HSE06 is 4.23 eV, and without phonons nothing is absorbed between the two.", "The transition across r²SCAN+rVV10's least direct gap, at Γ, is forbidden or nearly so: its Kane energy 2|p|²/m is under 0.01 eV. No transition at that point up to 3.0 eV higher has a mean Kane energy of 1 eV.", "Direct absorption that is under 1 per μm, but can still matter in a thick piece, begins at the least direct gap of 4.28 eV.", "Some polarisation reaches 1 per μm at 7.36 eV, and at 7.50 eV all of them do, a spread of 0.14 eV. By axis, it is first reached at 7.43 eV along a, 7.50 eV along b and 7.36 eV along c.", "Up to 11 eV, the mean ε₂, smoothed by 0.1 eV, has peaks of 0.88 at 8.0 eV and 2.2 at 9.5 eV.", "The remaining notes are on the crystal's structure and ground state.", "The magnetic order is undecided, since the lowest states are too close to rank with confidence."]}, "run_times": {"this_property": ["HSE06 single point with band energies (10 atoms, 45 k-points, bands at 4 k-points, spin-polarised): 23 s on 16 vCPUs (AMD EPYC).", "r²SCAN+rVV10 single point with independent-particle optics, 2 runs (10 atoms, 256 k-points, spin-polarised): 25 s (1 k-point for the optics, 18 empty bands) and 76 s (35 empty bands, k·p interpolation between the k-points) on 16 vCPUs (AMD EPYC).", "Together these used 33 vCPU-minutes."]}}